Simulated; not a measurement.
{"material": "amorphous LaYO₃ on 4H-SiC", "family": "amorphous insulators on GaN and silicon carbide", "design": {"channel": "4H-SiC", "host": "Y", "guest": "La", "share": 0.5, "nitrogen": 0}, "what": "one cell of amorphous LaYO₃", "formula": "La19Y19O57", "method": "Quenched from the melt with the learned potential PET-MAD, which also gave the vibrations, and relaxed with its cell in r²SCAN (our DFT code). The gap with vibrations is from one snapshot, so its difference from the gap at rest is noisy. A gap is at Γ. It passes over one filled level for every 20 anions, and up to as many empty ones that are spread over fewer than ten atoms. The optical permittivity is from r²SCAN in VASP.", "check_against_measurements": {"summary": "Barriers for holes were compared with 18 photoemission values from three groups, mostly of simple oxides on GaN. A change of insulator within one group's values was 0.63 eV off, against 1.03 eV for predicting no change, but among the metal oxides alone it was hardly better than predicting no change. Barriers for electrons failed the same check (1.6 eV off, no better than no change), and oxynitrides, the interface's own dipole and the other properties are unchecked.", "properties": {"barrier for holes": {"bar": "missed, with an error in a change of 0.63 eV, where 0.5 was allowed and predicting no change gives 1.03", "least_change_taken_as_resolved": "0.65 eV"}}, "failed": {"barrier for electrons": "an error in a change of 1.63 eV, against a bar of 0.50 and 1.60 for predicting no change"}}, "known_limit": "Against 12 measured cases on GaN and SiC, ten of this method's conduction edges were within about 0.8 eV, as often high as low. MgO's was about 3 eV too low, and that of an oxide of Al and Ti 1.5 eV too high. So a change in the barrier for electrons between insulators was no better than predicting none.", "caveats": ["By our own rule, a cell is partly crystallised if its cations' strongest Bragg peak is over half a perfect crystal's. Glassy ones have 0.15 to 0.4 of it, and some lie between.", "The hybrid's gaps of these glasses can miss those of real films by about 2 eV either way. Silica's is 9.9 eV against a measured 8.9 (Afanas'ev and Stesmans, 2000), and MgO's barriers on GaN are 2.3 eV for holes and 0.1 for electrons, against a measured 1.2 and 2.8 (Supardan and colleagues, 2019)."], "quench_ps": 14.1, "partly_crystallised": false, "density_g_cm3": 5.525, "optical_permittivity_zz": 3.836, "gap_ev": {"r2scan": 3.87, "hse06": 4.868, "dielectric_dependent_pbe0": 5.695, "dielectric_dependent_pbe0_with_vibrations": 5.701}, "cations": {"La": {"anions_around": 6.263, "median_bond_angstrom": 2.457}, "Y": {"anions_around": 5.947, "median_bond_angstrom": 2.292}}, "largest_force_left_ev_angstrom": 0.039, "structure_from_learned_potential": {"lattice_angstrom": [[11.637, 0.0, 0.0], [0.0, 11.637, 0.0], [0.0, 0.0, 11.637]], "sites_fractional": [["Y", 0.6332, 0.5986, 0.7824], ["La", 0.146, 0.9821, 0.264], ["O", 0.3665, 0.6067, 0.1425], ["La", 0.4305, 0.4621, 0.017], ["O", 0.7965, 0.7355, 0.0779], ["O", 0.947, 0.9223, 0.2619], ["O", 0.9528, 0.3946, 0.5018], ["La", 0.6519, 0.6384, 0.1599], ["O", 0.0071, 0.0781, 0.0453], ["Y", 0.3493, 0.9673, 0.8238], ["O", 0.756, 0.9749, 0.8675], ["O", 0.936, 0.7193, 0.3923], ["La", 0.2164, 0.4948, 0.2688], ["O", 0.7769, 0.2179, 0.8031], ["O", 0.741, 0.943, 0.6064], ["O", 0.481, 0.8232, 0.4382], ["O", 0.4864, 0.9117, 0.9397], ["O", 0.5906, 0.3232, 0.0634], ["O", 0.4809, 0.0914, 0.4279], ["Y", 0.8962, 0.9158, 0.4439], ["La", 0.4178, 0.2388, 0.6914], ["O", 0.3752, 0.1363, 0.171], ["Y", 0.106, 0.0469, 0.6266], ["O", 0.1925, 0.5988, 0.6133], ["Y", 0.9991, 0.2753, 0.3525], ["O", 0.5575, 0.6603, 0.963], ["Y", 0.8944, 0.6224, 0.91], ["O", 0.17, 0.6897, 0.3021], ["O", 0.5369, 0.1882, 0.8569], ["Y", 0.638, 0.778, 0.5024], ["La", 0.803, 0.3163, 0.6148], ["Y", 0.6488, 0.0696, 0.7466], ["Y", 0.6668, 0.3258, 0.2503], ["Y", 0.6685, 0.8485, 0.9697], ["O", 0.8659, 0.2624, 0.2083], ["O", 0.2637, 0.1509, 0.5796], ["O", 0.7584, 0.7318, 0.818], ["La", 0.8336, 0.0628, 0.1816], ["O", 0.7051, 0.9166, 0.3767], ["O", 0.3018, 0.5947, 0.8887], ["O", 0.9792, 0.823, 0.6087], ["La", 0.5288, 0.9616, 0.2673], ["La", 0.5249, 0.1273, 0.0429], ["Y", 0.5295, 0.4934, 0.4482], ["O", 0.2337, 0.08, 0.9151], ["O", 0.368, 0.5778, 0.4014], ["O", 0.6385, 0.1962, 0.608], ["La", 0.9571, 0.1789, 0.862], ["O", 0.7694, 0.4903, 0.2161], ["O", 0.8726, 0.1162, 0.423], ["O", 0.012, 0.0042, 0.7862], ["O", 0.3196, 0.9155, 0.32], ["O", 0.6561, 0.6362, 0.3791], ["Y", 0.1488, 0.4689, 0.922], ["Y", 0.6802, 0.0959, 0.4564], ["Y", 0.9159, 0.4175, 0.1063], ["O", 0.018, 0.2208, 0.67], ["O", 0.2564, 0.3927, 0.0756], ["O", 0.9914, 0.7892, 0.884], ["O", 0.4683, 0.0233, 0.6869], ["O", 0.4861, 0.3742, 0.3025], ["La", 0.3548, 0.2339, 0.3592], ["Y", 0.6726, 0.3492, 0.8849], ["La", 0.144, 0.7245, 0.773], ["La", 0.3683, 0.5402, 0.693], ["Y", 0.3692, 0.7289, 0.3001], ["O", 0.4245, 0.3895, 0.5707], ["O", 0.5509, 0.6366, 0.6203], ["O", 0.1889, 0.354, 0.4146], ["O", 0.5049, 0.7892, 0.1704], ["O", 0.2533, 0.8297, 0.9045], ["O", 0.7034, 0.3876, 0.435], ["O", 0.6535, 0.1424, 0.2699], ["O", 0.6626, 0.9886, 0.099], ["La", 0.9931, 0.7312, 0.1826], ["La", 0.1879, 0.2031, 0.0694], ["La", 0.1143, 0.7372, 0.4877], ["Y", 0.3902, 0.7448, 0.0062], ["O", 0.5143, 0.4492, 0.8304], ["O", 0.2573, 0.3781, 0.7694], ["O", 0.2346, 0.9004, 0.6732], ["O", 0.0389, 0.3238, 0.9803], ["O", 0.0344, 0.5538, 0.8023], ["O", 0.789, 0.4738, 0.9713], ["La", 0.3615, 0.962, 0.5231], ["La", 0.1315, 0.3773, 0.605], ["O", 0.7407, 0.4574, 0.7317], ["La", 0.8478, 0.5333, 0.3941], ["O", 0.1394, 0.1836, 0.2632], ["Y", 0.8687, 0.8752, 0.7515], ["Y", 0.0957, 0.9365, 0.9556], ["O", 0.0103, 0.4538, 0.2706], ["O", 0.1292, 0.8509, 0.1169], ["O", 0.0227, 0.5708, 0.0471], ["O", 0.0975, 0.9545, 0.4588]]}, "structure_after_r2scan": {"lattice_angstrom": [[11.246, 0.046, 0.139], [0.046, 11.859, -0.602], [0.139, -0.602, 11.842]], "sites_fractional": [["Y", 0.6325, 0.5906, 0.7846], ["La", 0.1548, 0.9844, 0.2678], ["O", 0.3907, 0.6051, 0.1504], ["La", 0.4195, 0.4615, 0.0159], ["O", 0.7933, 0.7394, 0.062], ["O", 0.9599, 0.9289, 0.2479], ["O", 0.9506, 0.4119, 0.5169], ["La", 0.6531, 0.6379, 0.131], ["O", 0.0047, 0.0668, 0.0399], ["Y", 0.3689, 0.9558, 0.8123], ["O", 0.7553, 0.9709, 0.8516], ["O", 0.9322, 0.7395, 0.3736], ["La", 0.2366, 0.4979, 0.2832], ["O", 0.7649, 0.2105, 0.8082], ["O", 0.7659, 0.9043, 0.5949], ["O", 0.5211, 0.8392, 0.4168], ["O", 0.4798, 0.9092, 0.9501], ["O", 0.5782, 0.3192, 0.0466], ["O", 0.4764, 0.1101, 0.4162], ["Y", 0.8757, 0.9179, 0.4253], ["La", 0.425, 0.2579, 0.6977], ["O", 0.3601, 0.1177, 0.1651], ["Y", 0.1129, 0.0539, 0.6335], ["O", 0.2038, 0.5781, 0.6069], ["Y", 0.9937, 0.2953, 0.3538], ["O", 0.5506, 0.6637, 0.9496], ["Y", 0.8864, 0.6128, 0.9063], ["O", 0.1761, 0.6872, 0.2936], ["O", 0.4943, 0.1232, 0.8299], ["Y", 0.6123, 0.7811, 0.558], ["La", 0.8295, 0.3028, 0.6268], ["Y", 0.6547, 0.0519, 0.7265], ["Y", 0.6503, 0.3474, 0.2317], ["Y", 0.6681, 0.8485, 0.9585], ["O", 0.8535, 0.2764, 0.2025], ["O", 0.277, 0.1477, 0.6011], ["O", 0.7566, 0.7255, 0.8094], ["La", 0.8383, 0.0735, 0.1801], ["O", 0.7291, 0.9979, 0.3438], ["O", 0.2915, 0.5858, 0.9182], ["O", 0.9975, 0.7506, 0.6238], ["La", 0.5495, 0.9696, 0.2612], ["La", 0.5194, 0.1175, 0.034], ["Y", 0.5217, 0.4997, 0.4615], ["O", 0.2352, 0.064, 0.9171], ["O", 0.3751, 0.605, 0.4075], ["O", 0.6324, 0.1876, 0.6121], ["La", 0.9427, 0.1551, 0.8705], ["O", 0.7607, 0.5125, 0.2343], ["O", 0.8678, 0.1831, 0.4419], ["O", 0.0186, 0.9866, 0.7802], ["O", 0.2904, 0.8948, 0.3695], ["O", 0.6707, 0.6278, 0.4551], ["Y", 0.1396, 0.4555, 0.9262], ["Y", 0.6694, 0.1761, 0.4279], ["Y", 0.9122, 0.4291, 0.1201], ["O", 0.0084, 0.219, 0.6872], ["O", 0.2478, 0.387, 0.0803], ["O", 0.9875, 0.7794, 0.8874], ["O", 0.5139, 0.9222, 0.6717], ["O", 0.4572, 0.3934, 0.2949], ["La", 0.3539, 0.2372, 0.3417], ["Y", 0.6836, 0.3597, 0.8927], ["La", 0.1305, 0.701, 0.7583], ["La", 0.3643, 0.5447, 0.7212], ["Y", 0.386, 0.7378, 0.3019], ["O", 0.416, 0.4005, 0.5773], ["O", 0.5293, 0.6342, 0.6451], ["O", 0.1872, 0.3525, 0.4141], ["O", 0.506, 0.7987, 0.1619], ["O", 0.2645, 0.8171, 0.87], ["O", 0.6719, 0.3654, 0.4218], ["O", 0.619, 0.1721, 0.2385], ["O", 0.6733, 0.9937, 0.089], ["La", 0.0134, 0.7321, 0.1788], ["La", 0.177, 0.1966, 0.0683], ["La", 0.1376, 0.7672, 0.4852], ["Y", 0.3711, 0.7537, 0.011], ["O", 0.5208, 0.4298, 0.8237], ["O", 0.2601, 0.3774, 0.7789], ["O", 0.2399, 0.9015, 0.6398], ["O", 0.0216, 0.3157, 0.9824], ["O", 0.0377, 0.5321, 0.8008], ["O", 0.7686, 0.4933, 0.0005], ["La", 0.3905, 0.9774, 0.5257], ["La", 0.1363, 0.3896, 0.6077], ["O", 0.7703, 0.4625, 0.7635], ["La", 0.8547, 0.5601, 0.4133], ["O", 0.122, 0.1755, 0.2589], ["Y", 0.8772, 0.8539, 0.7425], ["Y", 0.107, 0.9233, 0.9509], ["O", 0.0131, 0.464, 0.2763], ["O", 0.1791, 0.8476, 0.1047], ["O", 0.0123, 0.5691, 0.0441], ["O", 0.0583, 0.9615, 0.4747]]}, "run_times": ["r²SCAN and HSE06 on the channel's crystal in our DFT code (8 atoms): 8 s on 16 vCPUs (Intel Xeon).", "melt, quench and vibrations of the glass with PET-MAD, 6 runs (95 atoms): 1,310 to 1,797 s each on 4 vCPUs (AMD EPYC).", "r²SCAN relaxation of the glass in our DFT code, 6 runs (95 atoms): 314 to 618 s each on 16 vCPUs (AMD EPYC, Intel Xeon).", "levels of the glass in our DFT code, once with HSE06 and twice with dielectric-dependent PBE0, 6 runs (95 atoms): 247 to 301 s each on 16 vCPUs (AMD EPYC).", "melt and quench of the insulator on the channel with PET-MAD, 10 runs (270 atoms): 1,211 to 9,970 s each on 16 vCPUs (AMD EPYC).", "r²SCAN relaxation of the stack in our DFT code, 10 runs (366 atoms): 231 to 517 s each on 16 vCPUs (AMD EPYC, Intel Xeon)."]}